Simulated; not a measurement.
{"formula": "CaGeSeO6", "space_group": "P-31c", "property": "electric field gradients and quadrupole couplings", "method": {"name": "r²SCAN", "program": "dft", "known_error": "In our tests on 74 crystals, 83 quadrupole couplings of various elements lay typically 10% from the measured ones, and within 25% four times in five, though small ones can be far off."}, "notes": ["The gradients are for atoms at rest. Vzz is the tensor's principal value of largest size. A coupling is the size of eQVzz/h, for the isotope's tabulated quadrupole moment Q (Stone, IAEA, INDC(NDS)-0833, 2021).", "The remaining notes are on the crystal's structure and ground state.", "The gap in r²SCAN is typically 20 to 30% too narrow, by our tests."], "structure": {"cell": {"a": 4.873, "c": 10.151}, "sites": [["Ca", "2b", 0, 0, 0], ["Ge", "2c", "1/3", "2/3", 0.25], ["Se", "2d", "2/3", "1/3", 0.25], ["O", "12i", 0.0133, 0.3826, 0.6485]], "relaxed_in": "r²SCAN", "starting_structure": "a calculated one from the Alexandria database"}, "values": {"sites": {"Ca": {"Vzz_1e21_V_per_m2": -2.38, "asymmetry": 0.0, "isotope": "43Ca", "quadrupole_coupling_size_MHz": 2.35, "highest_NQR_line_MHz": 0.504}, "Ge": {"Vzz_1e21_V_per_m2": 2.07, "asymmetry": 0.0, "isotope": "73Ge", "quadrupole_coupling_size_MHz": 9.8, "highest_NQR_line_MHz": 1.63}, "Se": {"Vzz_1e21_V_per_m2": 1.0, "asymmetry": 0.0}, "O": {"Vzz_1e21_V_per_m2": 13.8, "asymmetry": 0.71, "Vzz_axis": "at 14° to its shortest bond (to Se)", "isotope": "17O", "quadrupole_coupling_size_MHz": 8.54, "highest_NQR_line_MHz": 2.37}}}, "ground_state": {"method": "r²SCAN", "program": "dft", "energy_above_hull_meV_per_atom": 83, "magnetic_order": "none"}, "notes_on_the_results": {"notes": ["By Löwdin's projections, O's p orbital along the axis of Vzz holds 1.42 electrons, and the two across it 1.78 each on average. These counts move charge from anions to cations, so they compare only between sites with like neighbours, and to about 0.03 electron. In our tests such counts followed large changes of a gradient, but not always those of about 10%."]}, "run_times": {"this_property": ["r²SCAN single point with electric field gradients (18 atoms, 256 k-points): 12 s on 4 vCPUs (AMD EPYC).", "r²SCAN single point (18 atoms, 256 k-points): 19 s on 4 vCPUs (AMD EPYC).", "Together these used 2.1 vCPU-minutes."]}}